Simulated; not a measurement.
{"formula": "TiMn2", "space_group": "P6_3/mmc", "property": "relaxed structure and ground state", "method": {"name": "PBEsol", "program": "VASP 6.6.1", "in_general": "The crystal is relaxed with density functional theory in VASP, a plane-wave PAW code, using PBEsol, a GGA functional, with spin. DFT starts from a learned potential's guess (PET-MAD or PET-OMat) where that lies near the starting structure, and from the starting structure too where the guess goes far. A few collinear magnetic orders are tried wherever a moment survives, and the relaxation keeps the starting symmetry unless such an order lowers it. All this is at 0 K, for perfectly ordered crystals, without zero-point energy, spin–orbit coupling, a Hubbard U or long-range dispersion forces. VASP gives the energies, forces and stresses, and our own optimiser moves the atoms and the cell, with the stress corrected for the finite cutoff."}, "structure": {"cell": {"a": 4.673, "c": 7.728}, "sites": [["Ti", "4f", "1/3", "2/3", 0.0631], ["Mn", "2a", 0, 0, 0], ["Mn", "6h", 0.8278, 0.6556, 0.25]], "relaxed_in": "PBEsol", "starting_structure": "a measured one from the Crystallography Open Database", "before_relaxation": {"space_group": "P6_3/mmc", "cell": {"a": 4.833, "c": 7.938}, "sites": [["Ti", "4f", "1/3", "2/3", 0.064], ["Mn", "2a", 0, 0, 0], ["Mn", "6h", 0.8279, 0.6558, 0.25]]}}, "values": {"volume_Å3_per_atom": 12.18, "density_g_per_cm3": 7.17, "formation_energy_eV_per_atom": -0.273, "band_gap_eV": 0.0, "magnetic_order": "none"}, "measured": ["Measured at an unlisted temperature: a = 4.833 Å and c = 7.938 Å (Portugaliae physica 17, 173, 1986; COD 1523418). The relaxed volume is 9.0% smaller. In the measured cell, the relaxed fractional coordinates put every atom within 0.01 Å of its measured place."], "notes_on_the_results": {"notes": ["Relaxed TiMn₂: space group P6_3/mmc, 12 atoms in the primitive cell, 12.18 Å³ per atom, 7.17 g/cm³", "Neighbours: Ti has 12 Mn (3 at 2.74 and 9 at 2.75 Å) and 4 Ti (3 at 2.87 and 1 at 2.89 Å). Mn1 has 6 Mn at 2.38 Å and 6 Ti at 2.74 Å [icosahedron]. Mn2 has 6 Mn (2 at 2.26, 2 at 2.38 and 2 at 2.41 Å) and 6 Ti at 2.75 Å [icosahedron].", "Formation energy: −0.273 eV per atom, from ω-Ti (space group P6/mmm; PBEsol puts this form 14 meV per atom lower than hcp Ti) and α-Mn (space group I-43m, taken as ferrimagnetic, unlike the real metal).", "Magnetism: no moments.", "This is the lowest state found from 17 collinear starts. On the structure relaxed from parallel spins, rougher runs with fewer k-points give the states these energies in meV per magnetic atom, by the share of Mn1–Mn1 pairs that are opposed: no moments, 0; all at 3.86 Å (0.3 μB on Mn), +1.4. The atoms that count as magnetic here are 1/4 of the Mn.", "Band gap (PBEsol): none, so it is a metal. The density of states at the Fermi level, averaged over about 0.1 eV, is 1.36 per eV per atom."]}, "run_times": {"this_calculation": ["The learned potential PET-OMat, first guess at the structure, which DFT may not use (12 atoms): 8 s on 4 vCPUs (Intel Xeon).", "VASP, PBEsol single point, 16 runs (12 atoms): from 68 s (196 k-points, light settings) to 13 min (196 k-points, spin-polarised, light settings) on 16 vCPUs, summing to 78 min.", "VASP, PBEsol single point, 8 runs (24 atoms, spin-polarised): from 19 min (96 k-points, light settings) to 2.2 h (250 k-points) on 32 vCPUs, summing to 6.8 h.", "The learned potential PET-OMat, finite-difference Hessian to precondition DFT's relaxation, 9 runs: from 8 s to 11 s (both of those: 12 atoms) on 4 vCPUs, summing to 83 s.", "VASP, PBEsol relaxation, 8 runs (12 atoms): from 6.5 min (405 k-points, 3 steps) to 23 min (144 k-points, spin-polarised, 6 steps) on 16 vCPUs, summing to 98 min.", "VASP, PBEsol relaxation, 2 runs (24 atoms, 250 k-points, spin-polarised, 4 steps): 2.6 to 2.9 h each on 32 vCPUs (AMD EPYC).", "VASP, PBEsol single point with band energies (12 atoms, 405 k-points, bands at 88 k-points): 7.7 min on 16 vCPUs (Intel Xeon).", "Together these used 441 vCPU-hours."]}}